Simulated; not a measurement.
{"formula": "LiF", "space_group": "Fm-3m", "property": "relaxed structure and ground state", "method": {"name": "RPBE", "program": "dft", "in_general": "The crystal is relaxed with density functional theory in a plane-wave PAW code, using RPBE, a GGA functional, with spin. DFT starts from a learned potential's guess (PET-MAD or PET-OMat) where that lies near the starting structure, and from the starting structure too where the guess goes far. A few collinear magnetic orders are tried wherever a moment survives, and the relaxation keeps the starting symmetry unless such an order lowers it. All this is at 0 K, for perfectly ordered crystals, without zero-point energy, spin–orbit coupling, a Hubbard U or long-range dispersion forces."}, "values": {"volume_Å3_per_atom": 8.98, "density_g_per_cm3": 2.4, "formation_energy_eV_per_atom": -2.837, "band_gap_eV": 8.55, "least_direct_gap_eV": 8.55, "magnetic_order": "none"}, "structure": {"cell": {"a": 4.158}, "sites": [["Li", "4a", 0, 0, 0], ["F", "4b", 0.5, 0.5, 0.5]], "relaxed_in": "RPBE", "starting_structure": "a measured one from the Crystallography Open Database", "before_relaxation": {"space_group": "Fm-3m", "cell": {"a": 4.028}, "sites": [["Li", "4a", 0, 0, 0], ["F", "4b", 0.5, 0.5, 0.5]]}}, "measured": ["Measured at an unlisted temperature: a = 4.028 Å (Ott, Zeitschrift für Kristallographie, 1926; COD 1010990). Cells that old were often given in kX units, and so may be 0.2% too short. The relaxed volume is 10.0% larger."], "notes_on_the_results": {"notes": ["Relaxed LiF: space group Fm-3m, 2 atoms in the primitive cell, 8.98 Å³ per atom, 2.40 g/cm³", "Neighbours: Li has 6 F at 2.08 Å [LiF₆ octahedron]. F has 6 Li at 2.08 Å. The shortest Li–Li distance is 2.94 Å.", "Formation energy: −2.837 eV per atom, from bcc Li (space group Im-3m) and F₂ molecules.", "Magnetism: no moments survive from a start with parallel spins.", "Band gap (RPBE): 8.55 eV, direct, at Γ."]}, "run_times": {"this_calculation": ["RPBE single point, 2 runs (2 atoms): 1 s (8×8×8 k-mesh, spin-polarised) and 1 s (2,000 k-points) on 4 vCPUs (Intel Xeon).", "RPBE relaxation (2 atoms, 8×8×8 k-mesh, 5 steps): 3 s on 4 vCPUs (Intel Xeon).", "RPBE single point with band energies, 2 runs (2 atoms, 8×8×8 k-mesh): 1 s (bands at 109 k-points) and 1 s (bands at 9 k-points) on 4 vCPUs (Intel Xeon).", "Together these used 28 vCPU-seconds."]}}